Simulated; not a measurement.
{"series": "Guests making the same hops into vacancies of amorphous Zr₄₁Si₁₁N₄₈, in which only the guest changes", "guest": "Ti", "host": "amorphous Zr₄₁Si₁₁N₄₈", "what": "One Ti atom on a site of Zr, hopping into a vacancy of that site's element beside it. A real glass needn't diffuse by vacancies, which can close up, above all when it's warm.", "method": "Plane-wave PAW DFT in our DFT code, in neutral cells at the host's own lattice, with a Gaussian smearing of 0.1 eV and no vibrational terms. r²SCAN relaxed the atoms to about 0.025 eV/Å, and ran climbing-image elastic bands to 0.06, at the one k-point (¼, ¼, ¼) and without the program's default test that a top has only one unstable direction. Its energies are single points with a search for lower electronic states, on a shifted 2×2×2 mesh, with a smooth cutoff centred on 510 eV, and are extrapolated to no smearing. PBEsol and RPBE have the same structures, scaled to the host's volume in that functional, with no relaxation or search of their own, so a very low barrier can come out negative. They start from r²SCAN's state, or for a foreign guest from V to Ni afresh, with a moment on it.", "search": "The learned potential PET-MAD-S 1.6 tried 24 random vacancies, each with up to three of its nearest like atoms. 19 stayed open at both ends of a hop with a barrier, and each took its easiest such hop. r²SCAN ran 11 of them for the host's own atom, and these are among those that it confirmed. So they aren't a fair sample of all its sites, and probably favour that atom over a guest. A guest starts from that atom's band. The potential also relaxed three bowed paths for it, and r²SCAN ran the lowest that went another way, if that was about as low. Other neighbours' hops, and the vacancy's way back round the guest, weren't tried.", "definitions": "The substitution energy is that of exchanging a host atom for the guest, with both elements as reservoirs. It and the binding count from any lower state to which the host relaxed once its atom was put back (host_settled_by_eV). A vacancy's formation energy is against its own element too. The binding is positive where the guest makes the vacancy cheaper to form. The barrier is the path's top over its start. The activation over the host's own atom is the guest's barrier, less that atom's on the same hop and less the binding. An element's reference is its crystal, relaxed in each functional: hexagonal close-packed Ti; hexagonal close-packed Zr. A rate is (kT/h) exp(−barrier/kT), with that prefactor assumed, for a guest that is already at the start. It ignores the hop back, and so is no rate of diffusion. Neighbours lie within 0.45 Å of the sum of the two covalent radii. Charges and volumes are Bader's, and are null where the program warned of unstable basins at or beside the guest, and for Be, whose charges proved erratic. Moments are Hirshfeld's, and in a host that is otherwise no magnet a small one on the cell alone may be an artefact. atoms_near lists those within 3.6 Å of the guest, by their x, y and z from it in Å. band is at the one k-point, and gives each image's distance of the guest from its start in Å, and its energy in eV. Of the other bands, an unfinished one was usually stopped as too high, so its top is no saddle, and one to no well ends under 0.05 eV below its top. band's_warnings are the program's own codes. estimated_change_at_a_relaxed_volume_eV comes from the pressures and the bulk modulus, and isn't included in any value.", "lab_check": "This sort of host hasn't been checked. In metallic glasses, changes between guests in the main method's mean activation over the host's own atom missed those in measured activation energies of diffusion by 105% of their size.", "known_errors": "Sites differ, and one guest's barriers in one host scatter by a median 60% of their mean. A missed path leaves a barrier too high. Twice as many bowed paths from another seed moved 48 barriers by a mean of 0.000 eV (0.0% of their mean size). Going from the one k-point to the mesh moved 1309 barriers of voids and vacancies by a mean of 0.05 eV (5% of their mean size), and a 3×3×3 mesh then moved 16 voids' barriers by a mean of 0.02 eV (1% of their mean size). VASP's r²SCAN, on the same structures, differed from 23 barriers by a mean of 0.005 eV (0.5% of their mean size). The test of a top's order left 13 voids' barriers unchanged, 12 of them in metallic glasses. Three more, in trial cells of nitrides, gave no comparison, as the repeat found a lower start. No larger cell was tried.", "the_host": {"cells": "3 periodic cells with no surface, chosen from four or five for a low energy and no strong Bragg peak, though so small a cell can be partly ordered or demixed. Learned potentials quenched them from the melt (NEP89, under 1 GPa, at about 100 and 500 K/ps; PET-MAD-S 1.6 at about 200 K/ps), with springs to keep hot anions from pairing. The learned PET-MAD-S 1.6 annealed each briefly and kept whichever of 430 or more local disturbances, swaps of unlike atoms among them, lowered it, and r²SCAN relaxed it to about zero stress. Such a glass can still settle further, and a deposited film can be more porous, less pure or crystalline.", "atoms_in_a_cell": {"N": 54, "Si": 12, "Zr": 46}, "in_r²SCAN_without_spin": {"density_g_cm3": 5.44, "one_cell's_rough_bulk_modulus_GPa": 140, "states_at_the_Fermi_level_per_eV_and_atom": 0.15}}, "over_the_hops": {"on_Zr_sites": {"substitution_energy_eV": {"count": 4, "mean": {"r²SCAN": 0.18, "PBEsol": 0.2, "RPBE": 0.18}, "r²SCAN's_range": [-0.06, 0.67], "r²SCAN's_standard_error": 0.17, "methods'_agreement_beyond_0.05_eV": {"on_each_member's_sign": {"agree": 2, "disagree": 0, "too_close_to_tell": 2}, "on_each_pair's_order": {"agree": 5, "disagree": 0, "too_close_to_tell": 1}}}, "binding_to_the_vacancy_eV": {"count": 4, "mean": {"r²SCAN": -0.15, "PBEsol": -0.16, "RPBE": -0.11}, "r²SCAN's_range": [-0.36, 0.29], "r²SCAN's_standard_error": 0.15, "methods'_agreement_beyond_0.05_eV": {"on_each_member's_sign": {"agree": 4, "disagree": 0}, "on_each_pair's_order": {"agree": 5, "disagree": 0, "too_close_to_tell": 1}}}, "barrier_eV": {"count": 4, "mean": {"r²SCAN": 1.77, "PBEsol": 1.83, "RPBE": 1.59}, "r²SCAN's_range": [0.49, 2.38], "r²SCAN's_standard_error": 0.43, "methods'_agreement_beyond_0.05_eV": {"on_each_member's_sign": {"agree": 4, "disagree": 0}, "on_each_pair's_order": {"agree": 4, "disagree": 0, "too_close_to_tell": 2}}}, "activation_over_the_host's_own_atom_eV": {"count": 4, "mean": {"r²SCAN": -0.05, "PBEsol": -0.04, "RPBE": -0.12}, "r²SCAN's_range": [-0.75, 0.37], "r²SCAN's_standard_error": 0.27, "methods'_agreement_beyond_0.05_eV": {"on_each_member's_sign": {"agree": 4, "disagree": 0}, "on_each_pair's_order": {"agree": 5, "disagree": 0, "too_close_to_tell": 1}}}}}, "hops": [{"hop": 1, "cell": 1, "between_sites_of": "Zr", "barrier_eV": {"r²SCAN": 2.17, "PBEsol": 2.25, "RPBE": 2.07}, "end_over_start_eV": {"r²SCAN": 1.44, "PBEsol": 1.51, "RPBE": 1.42}, "substitution_energy_eV": {"r²SCAN": 0.12, "PBEsol": 0.22, "RPBE": 0.14}, "binding_to_the_vacancy_eV": {"r²SCAN": -0.26, "PBEsol": -0.27, "RPBE": -0.21}, "activation_over_the_host's_own_atom_eV": {"r²SCAN": -0.19, "PBEsol": -0.25, "RPBE": -0.23}, "barrier_of_the_host's_own_atom_eV": {"r²SCAN": 2.61, "PBEsol": 2.78, "RPBE": 2.51}, "vacancy's_formation_energy_with_no_guest_eV": {"r²SCAN": 1.91, "PBEsol": 2.04, "RPBE": 1.53}, "log10_of_the_hop's_rate_per_s": {"100 °C": {"r²SCAN": -16.4, "PBEsol": -17.5, "RPBE": -15.0, "spread": 2.5}, "400 °C": {"r²SCAN": -3.1, "PBEsol": -3.7, "RPBE": -2.3, "spread": 1.4}}, "in_r²SCAN": {"with_no_vacancy": {"distance_from_the_site_Å": 0.3, "neighbours": {"N": {"count": 3, "shortest_Å": 1.93, "mean_Å": 1.97}, "Si": {"count": 1, "shortest_Å": 2.46, "mean_Å": 2.46}, "Zr": {"count": 8, "shortest_Å": 2.96, "mean_Å": 3.36}}, "charge_e": 1.75, "volume_Å³": 9.7, "moment_μB": 0.0}, "at_the_start": {"neighbours": {"N": {"count": 3, "shortest_Å": 1.93, "mean_Å": 1.94}, "Si": {"count": 1, "shortest_Å": 2.49, "mean_Å": 2.49}, "Zr": {"count": 8, "shortest_Å": 2.98, "mean_Å": 3.44}}, "charge_e": 1.8, "volume_Å³": 9.9, "moment_μB": 0.0, "atoms_near": "N 1.05 -1.60 -0.23; N 1.03 1.48 -0.73; N -0.52 -0.38 1.85; Si -1.96 -1.06 -1.12; Zr 0.04 -2.62 1.42; N -2.39 1.74 0.47; Zr -0.02 -2.81 -1.77; Zr -1.71 1.63 2.40; Zr 2.29 1.20 -2.35; Zr 2.26 2.64 0.51; Zr -2.72 -1.27 1.87; Zr -1.07 0.28 -3.37"}, "at_the_top": {"neighbours": {"N": {"count": 2, "shortest_Å": 1.9, "mean_Å": 1.93}, "Si": {"count": 2, "shortest_Å": 2.82, "mean_Å": 2.96}, "Zr": {"count": 6, "shortest_Å": 3.03, "mean_Å": 3.32}}, "charge_e": 1.38, "volume_Å³": 14.8, "moment_μB": 0.7, "cell's_moment_μB": 0.7, "moment's_size_in_each_method_μB": {"r²SCAN": 0.6, "PBEsol": 0.2, "RPBE": 0.4}, "atoms_near": "N 1.82 0.00 -0.55; N -1.69 -0.24 0.93; Si 0.08 2.09 1.90; Zr -2.82 -0.71 -0.84; Si -1.05 -2.88 -0.44; Zr -0.96 -0.50 2.94; Zr 3.08 0.57 1.00; Zr -0.41 -1.69 -2.84; Zr -2.68 1.65 1.33; N 0.03 -2.37 2.50"}, "moving_most_across_the_top": "the guest", "at_the_end": {"neighbours": {"N": {"count": 3, "shortest_Å": 1.87, "mean_Å": 2.0}, "Si": {"count": 2, "shortest_Å": 2.71, "mean_Å": 2.79}, "Zr": {"count": 8, "shortest_Å": 3.25, "mean_Å": 3.45}}, "charge_e": 1.57, "volume_Å³": 12.2, "moment_μB": 0.1, "cell's_moment_μB": 0.4}, "jump_Å": 3.04, "neighbours_left_behind": 7, "other_atoms_that_moved_over_1_Å": [], "band": [[0.0, 0.0], [0.6, 0.15], [0.9, 0.35], [1.4, 1.47], [2.2, 2.2], [2.7, 1.96], [3.1, 1.61], [3.0, 1.46]], "moved_with_spin": false, "rise_in_the_cell's_pressure_from_start_to_top_GPa": 0.39, "estimated_change_at_a_relaxed_volume_eV": {"barrier": 0.01}}}, {"hop": 2, "cell": 2, "between_sites_of": "Zr", "barrier_eV": {"r²SCAN": 2.05, "PBEsol": 2.22, "RPBE": 1.73}, "end_over_start_eV": {"r²SCAN": 1.36, "PBEsol": 1.48, "RPBE": 1.21}, "substitution_energy_eV": {"r²SCAN": -0.06, "PBEsol": -0.1, "RPBE": -0.04}, "binding_to_the_vacancy_eV": {"r²SCAN": -0.36, "PBEsol": -0.35, "RPBE": -0.33}, "activation_over_the_host's_own_atom_eV": {"r²SCAN": 0.36, "PBEsol": 0.38, "RPBE": 0.27}, "barrier_of_the_host's_own_atom_eV": {"r²SCAN": 2.05, "PBEsol": 2.2, "RPBE": 1.78}, "vacancy's_formation_energy_with_no_guest_eV": {"r²SCAN": 2.21, "PBEsol": 2.77, "RPBE": 2.02}, "log10_of_the_hop's_rate_per_s": {"100 °C": {"r²SCAN": -14.8, "PBEsol": -17.1, "RPBE": -10.4, "spread": 6.7}, "400 °C": {"r²SCAN": -2.2, "PBEsol": -3.5, "RPBE": 0.2, "spread": 3.7}}, "in_r²SCAN": {"with_no_vacancy": {"distance_from_the_site_Å": 0.1, "neighbours": {"N": {"count": 5, "shortest_Å": 2.05, "mean_Å": 2.09}, "Si": {"count": 1, "shortest_Å": 2.95, "mean_Å": 2.95}, "Zr": {"count": 8, "shortest_Å": 2.97, "mean_Å": 3.21}}, "charge_e": 1.85, "volume_Å³": 8.4, "moment_μB": 0.0}, "at_the_start": {"neighbours": {"N": {"count": 5, "shortest_Å": 1.94, "mean_Å": 2.08}, "Si": {"count": 1, "shortest_Å": 2.97, "mean_Å": 2.97}, "Zr": {"count": 8, "shortest_Å": 3.05, "mean_Å": 3.32}}, "charge_e": 1.97, "volume_Å³": 8.3, "moment_μB": 0.0, "atoms_near": "N 0.70 -1.49 -1.04; N 1.73 0.53 0.96; N -0.40 -0.77 1.88; N -1.51 1.49 0.22; N 0.70 1.29 -1.64; Si -2.33 -1.11 -1.48; Zr -1.26 1.11 2.55; Zr 2.67 1.26 -0.79; Zr 1.63 -1.43 2.16; Zr -1.48 1.75 -2.08; Zr 0.96 -0.37 -3.04"}, "at_the_top": {"neighbours": {"N": {"count": 4, "shortest_Å": 1.85, "mean_Å": 2.16}, "Si": {"count": 1, "shortest_Å": 2.51, "mean_Å": 2.51}, "Zr": {"count": 8, "shortest_Å": 3.13, "mean_Å": 3.45}}, "charge_e": 1.87, "volume_Å³": 9.6, "moment_μB": 0.0, "atoms_near": "N 1.45 -0.47 -1.04; N 0.40 0.07 1.86; N -0.75 2.10 0.08; Si -1.84 0.02 -1.71; N -0.48 -2.60 -0.24; Zr -0.33 2.11 2.29; Zr 0.65 -2.32 -2.04; N 2.56 1.72 1.19; Zr 2.54 -0.20 2.17; Zr -2.95 1.73 0.27; N 1.56 2.43 -1.86; Zr -0.59 2.77 -2.09; Zr 1.79 0.65 -3.03"}, "moving_most_across_the_top": "the guest", "at_the_end": {"neighbours": {"N": {"count": 5, "shortest_Å": 1.96, "mean_Å": 2.09}, "Zr": {"count": 8, "shortest_Å": 2.93, "mean_Å": 3.28}}, "charge_e": 2.0, "volume_Å³": 8.5, "moment_μB": 0.0}, "jump_Å": 2.8, "neighbours_left_behind": 9, "other_atoms_that_moved_over_1_Å": [], "band": [[0.0, 0.0], [0.2, 0.3], [0.5, 0.92], [0.9, 1.65], [1.4, 2.11], [1.8, 1.61], [2.1, 1.21], [2.3, 1.4], [2.6, 1.6], [2.8, 1.43]], "band's_warnings": ["neb_end_point"], "moved_with_spin": false, "rise_in_the_cell's_pressure_from_start_to_top_GPa": 0.78, "estimated_change_at_a_relaxed_volume_eV": {"barrier": 0.05}}}, {"hop": 3, "cell": 2, "between_sites_of": "Zr", "barrier_eV": {"r²SCAN": 0.49, "PBEsol": 0.46, "RPBE": 0.49}, "end_over_start_eV": {"r²SCAN": -1.5, "PBEsol": -1.52, "RPBE": -1.15}, "substitution_energy_eV": {"r²SCAN": -0.02, "PBEsol": 0.05, "RPBE": 0.03}, "binding_to_the_vacancy_eV": {"r²SCAN": -0.27, "PBEsol": -0.28, "RPBE": -0.17}, "activation_over_the_host's_own_atom_eV": {"r²SCAN": 0.37, "PBEsol": 0.41, "RPBE": 0.22}, "barrier_of_the_host's_own_atom_eV": {"r²SCAN": 0.39, "PBEsol": 0.32, "RPBE": 0.45}, "vacancy's_formation_energy_with_no_guest_eV": {"r²SCAN": 4.47, "PBEsol": 4.95, "RPBE": 3.87}, "log10_of_the_hop's_rate_per_s": {"100 °C": {"r²SCAN": 6.2, "PBEsol": 6.7, "RPBE": 6.2, "spread": 0.5}, "400 °C": {"r²SCAN": 9.5, "PBEsol": 9.7, "RPBE": 9.5, "spread": 0.2}}, "in_r²SCAN": {"with_no_vacancy": {"distance_from_the_site_Å": 0.1, "neighbours": {"N": {"count": 5, "shortest_Å": 1.91, "mean_Å": 2.09}, "Zr": {"count": 9, "shortest_Å": 2.96, "mean_Å": 3.22}}, "charge_e": 1.9, "volume_Å³": 8.6, "moment_μB": 0.0}, "at_the_start": {"neighbours": {"N": {"count": 4, "shortest_Å": 1.86, "mean_Å": 1.97}, "Zr": {"count": 7, "shortest_Å": 3.03, "mean_Å": 3.18}}, "charge_e": 1.91, "volume_Å³": 9.2, "moment_μB": 0.0, "atoms_near": "N -0.68 -0.62 1.61; N 1.90 -0.37 0.32; N 0.01 1.92 0.60; N -0.27 -1.14 -1.68; Zr -0.63 1.37 2.63; Zr 1.30 -2.01 1.89; Zr 2.14 1.95 1.15; Zr 1.88 -2.12 -1.30; N 1.25 1.75 -2.38; N 0.73 -3.13 0.10; Zr -2.33 -0.86 -2.07; Zr 0.33 3.14 -1.15; Zr 0.46 0.06 -3.33"}, "at_the_top": {"neighbours": {"N": {"count": 5, "shortest_Å": 1.86, "mean_Å": 2.17}, "Zr": {"count": 7, "shortest_Å": 2.89, "mean_Å": 3.26}}, "charge_e": 1.91, "volume_Å³": 9.7, "moment_μB": 0.0, "atoms_near": "N -0.75 -0.21 1.69; N 1.91 0.12 0.38; N -0.47 -0.82 -1.79; N 0.60 -2.28 0.13; N 0.01 2.55 0.73; Zr 1.35 -1.53 2.04; Zr 2.13 -1.76 -1.21; Zr -0.66 1.78 2.61; Zr -2.50 -0.15 -2.11; Zr 2.08 2.31 1.18; Zr 0.43 0.48 -3.27; N 1.24 2.18 -2.35; N 2.32 -0.18 -2.54"}, "moving_most_across_the_top": "N, 2.7 Å from the guest", "at_the_end": {"neighbours": {"N": {"count": 5, "shortest_Å": 1.94, "mean_Å": 2.09}, "Zr": {"count": 9, "shortest_Å": 3.07, "mean_Å": 3.39}}, "charge_e": 2.04, "volume_Å³": 8.6, "moment_μB": 0.0}, "jump_Å": 2.4, "neighbours_left_behind": 6, "other_atoms_that_moved_over_1_Å": [], "band": [[0.0, 0.0], [0.0, 0.08], [0.1, 0.2], [0.5, 0.46], [0.8, 0.23], [1.0, 0.07], [1.1, 0.1], [1.6, 0.37], [2.0, -0.56], [2.4, -1.4], [2.4, -1.56]], "moved_with_spin": false, "rise_in_the_cell's_pressure_from_start_to_top_GPa": -0.58, "estimated_change_at_a_relaxed_volume_eV": {"barrier": 0.0}}}, {"hop": 4, "cell": 3, "between_sites_of": "Zr", "barrier_eV": {"r²SCAN": 2.38, "PBEsol": 2.4, "RPBE": 2.09}, "end_over_start_eV": {"r²SCAN": 0.63, "PBEsol": 0.67, "RPBE": 0.67}, "substitution_energy_eV": {"r²SCAN": 0.67, "PBEsol": 0.63, "RPBE": 0.61}, "binding_to_the_vacancy_eV": {"r²SCAN": 0.29, "PBEsol": 0.28, "RPBE": 0.25}, "activation_over_the_host's_own_atom_eV": {"r²SCAN": -0.75, "PBEsol": -0.71, "RPBE": -0.74}, "barrier_of_the_host's_own_atom_eV": {"r²SCAN": 2.83, "PBEsol": 2.83, "RPBE": 2.58}, "vacancy's_formation_energy_with_no_guest_eV": {"r²SCAN": 5.22, "PBEsol": 5.4, "RPBE": 4.23}, "log10_of_the_hop's_rate_per_s": {"100 °C": {"r²SCAN": -19.2, "PBEsol": -19.5, "RPBE": -15.3, "spread": 4.2}, "400 °C": {"r²SCAN": -4.6, "PBEsol": -4.8, "RPBE": -2.5, "spread": 2.3}}, "in_r²SCAN": {"with_no_vacancy": {"distance_from_the_site_Å": 0.1, "neighbours": {"N": {"count": 5, "shortest_Å": 1.89, "mean_Å": 2.11}, "Zr": {"count": 9, "shortest_Å": 3.11, "mean_Å": 3.52}}, "charge_e": 2.03, "volume_Å³": 9.1, "moment_μB": 0.0}, "at_the_start": {"neighbours": {"N": {"count": 4, "shortest_Å": 1.83, "mean_Å": 1.95}, "Zr": {"count": 8, "shortest_Å": 3.04, "mean_Å": 3.51}}, "charge_e": 2.02, "volume_Å³": 9.3, "moment_μB": 0.0, "atoms_near": "N 0.46 1.16 1.34; N 1.19 -1.37 0.61; N -1.73 -0.54 0.78; N 0.72 0.88 -1.74; N -1.77 -0.83 -2.24; Zr 1.31 -0.35 2.72; Zr -3.04 -1.07 -0.61; Zr -1.14 1.10 -3.14"}, "at_the_top": {"neighbours": {"N": {"count": 3, "shortest_Å": 1.79, "mean_Å": 1.85}, "Si": {"count": 1, "shortest_Å": 3.0, "mean_Å": 3.0}, "Zr": {"count": 5, "shortest_Å": 3.3, "mean_Å": 3.47}}, "charge_e": 2.0, "volume_Å³": 10.7, "moment_μB": 0.0, "atoms_near": "N 1.66 0.13 0.64; N -0.68 -1.69 0.00; N -1.14 1.52 -0.38; Si -2.80 0.95 -0.50; Zr 0.16 3.29 -0.27; Zr -1.84 -2.33 -1.52; N 2.10 0.05 -2.85; N -3.32 0.55 1.12; Zr 2.68 -1.51 1.77; N -3.22 -0.55 -1.39; Zr 3.01 1.51 1.19; N -1.25 -1.46 3.02; Zr -1.13 -3.01 1.60"}, "moving_most_across_the_top": "the guest", "at_the_end": {"neighbours": {"N": {"count": 5, "shortest_Å": 1.85, "mean_Å": 2.14}, "Si": {"count": 1, "shortest_Å": 2.98, "mean_Å": 2.98}, "Zr": {"count": 5, "shortest_Å": 3.12, "mean_Å": 3.48}}, "charge_e": 2.07, "volume_Å³": 8.8, "moment_μB": 0.0}, "jump_Å": 3.02, "neighbours_left_behind": 7, "other_atoms_that_moved_over_1_Å": ["N 1.0"], "band": [[0.0, 0.0], [0.0, 0.14], [0.1, 0.2], [0.3, 0.83], [1.1, 1.32], [1.2, 1.46], [1.2, 1.71], [1.4, 1.77], [2.0, 2.37], [2.9, 0.8], [3.0, 0.64]], "moved_with_spin": false, "rise_in_the_cell's_pressure_from_start_to_top_GPa": 0.38, "estimated_change_at_a_relaxed_volume_eV": {"barrier": -0.03}}}], "run_times": ["r²SCAN relaxations and elastic bands in our DFT code, for a hop into a vacancy, 4 runs (111 atoms): 23 to 46 s each on one H200.", "searches for lower electronic states, and single points in r²SCAN, PBEsol and RPBE, in our DFT code, 7 runs (111 to 112 atoms): 25 to 129 s each on one H200.", "a search for paths on the learned potential PET-MAD-S 1.6, 4 runs (111 atoms): 595 to 1,007 s each on 4 vCPUs (AMD EPYC).", "r²SCAN relaxations and elastic bands in our DFT code, for a hop into a vacancy, 4 runs (111 atoms): 27 to 34 s each on one H100.", "searches for lower electronic states, and single points in r²SCAN, PBEsol and RPBE, in our DFT code, 8 runs (111 to 112 atoms): 28 to 110 s each on one H100.", "r²SCAN relaxations in our DFT code, of a guest on the host's site, 4 runs (112 atoms): 110 to 182 s each on 8 vCPUs (AMD EPYC, AMD EPYC 9755, Intel Xeon).", "r²SCAN relaxation of an element's crystal in our DFT code, 2 runs (2 atoms): 12 s each on 8 vCPUs (AMD EPYC).", "PBEsol relaxation of an element's crystal in our DFT code, 2 runs (2 atoms): 8 s each on 8 vCPUs (AMD EPYC).", "RPBE relaxation of an element's crystal in our DFT code, 2 runs (2 atoms): 8 to 9 s each on 8 vCPUs (AMD EPYC)."]}